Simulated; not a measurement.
{"formula": "Zr4AgZn3", "space_group": "P4/mmm", "property": "Bader charges", "method": {"name": "r²SCAN, with Bader's analysis of the density", "program": "our DFT code", "known_error": "In our tests on over 100 crystals, our DFT code's and VASP's mean charges of an element differed by 0.01 e in the median, and by about 0.3 e at most, in perchlorates, where our DFT code's match a calculation with all the electrons."}, "notes": ["Sites are numbered by element in the order of the structure's list, and are given only where an element's atoms differ by 0.05 e or more.", "A Bader charge is not an oxidation state: in a salt it's usually smaller, and in an alloy it also counts how the atoms share the space.", "Our own script averages the atoms' charges, and gives any maximum of the density on a bond between two like atoms of a non-metal or metalloid to those atoms.", "Electrons between the atoms, as in an electride, count as an atom's unless the density has a maximum there."], "values": {"mean_charges_e": {"Zr": 1.14, "Ag": -1.32, "Zn": -1.08}, "charges_of_unlike_sites_e": {"Zn1": -1.08, "Zn2": -1.03, "Zn3": -1.13}, "mean_basin_volumes_Å3": {"Zr": 16.9, "Ag": 22.9, "Zn": 20.1}}, "structure": {"cell": {"a": 4.715, "c": 6.791}, "sites": [["Zr", "4i", 0, 0.5, 0.255], ["Ag", "1a", 0, 0, 0], ["Zn", "1b", 0, 0, 0.5], ["Zn", "1c", 0.5, 0.5, 0], ["Zn", "1d", 0.5, 0.5, 0.5]], "relaxed_in": "r²SCAN", "starting_structure": "a calculated one from the Alexandria database"}, "ground_state": {"method": "r²SCAN", "program": "our DFT code", "energy_above_hull_meV_per_atom": 63, "magnetic_order": "none"}, "run_times": {"this_property": ["Our DFT code, r²SCAN single point with Bader charges (8 atoms, 576 k-points): 19 s on 4 vCPUs (AMD EPYC)."]}}